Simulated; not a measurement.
{"formula": "Sr2CuF6", "space_group": "Cmce", "property": "band gap and magnetic moments under pressure", "method": {"name": "r²SCAN, from cells of slightly less and more volume with the shape and atoms relaxed, at 0 K", "program": "dft", "known_error": "In our tests of r²SCAN on nine mostly stiff crystals without moments, the gap's dE/d ln V was on average 1.0 eV from the measured one and its dE/dP 7 meV per GPa, though a soft crystal's error per GPa can be many times that, and those tests say nothing of a magnet's slopes."}, "notes": ["The remaining notes are on the crystal's structure and ground state.", "r²SCAN can choose the wrong magnetic order, or give one to a crystal that really has none."], "caution": "Some of these results are doubtful; see the notes after them.", "structure": {"cell": {"a": 16.401, "b": 5.72, "c": 5.716}, "sites": [["Sr", "8d", 0.3384, 0, 0], ["Cu", "4a", 0, 0, 0], ["F", "8e", 0.25, 0.2564, 0.25], ["F", "16g", 0.0805, 0.1667, 0.1671]], "relaxed_in": "r²SCAN", "starting_structure": "a measured one from the Crystallography Open Database"}, "values": {"gap_slope_with_pressure_meV_per_GPa": 1.3, "gap_slope_with_log_volume_eV": -0.09, "least_direct_gap_slope_with_log_volume_eV": -0.24, "log_moment_slope_with_log_volume": 0.04, "hydrostatic_bulk_modulus_GPa": 72.3}, "ground_state": {"method": "r²SCAN", "program": "dft", "energy_above_hull_meV_per_atom": 2, "band_gap_eV": 2.57, "magnetic_order": "ferromagnetic", "kind_of_order_is_decided_in_this_method": false}, "notes_on_the_results": {"notes": ["With 2% less and more volume (steps of 0.02 in ln V), and the shape and atoms relaxed, in the same magnetic order, the pressure changes by +1.52 and −1.37 GPa, which is a bulk modulus of 72.3 GPa. Each 1% of volume changes a by 0.22%, b by 0.39% and c by 0.39%.", "The r²SCAN gap changes by +3 meV when squeezed and by −1 meV when stretched, so dE/d ln V is −0.09 eV and dE/dP is 1.3 meV per GPa. The two sides differ, so that slope is rough.", "The least direct gap changes by +6 meV when squeezed and by −3 meV when stretched, so its dE/d ln V is −0.24 eV and its dE/dP is 3.3 meV per GPa. The two sides differ, so that slope is rough.", "The integral of the spin density's size, which is 0.12 μB per atom, changes by −0.09% when squeezed and by +0.09% when stretched, so d ln m/d ln V is 0.04. The net moment doesn't change.", "A slope of under 1 eV in the volume is within the method's error, so even its sign is unsure.", "The remaining notes are on the crystal's structure and ground state.", "Learned potentials relaxed some other structures of this formula and put them higher, and DFT didn't calculate them, so one may still be lower.", "The magnetic order is undecided, since the lowest states are too close to rank with confidence.", "Without a U, the gap in r²SCAN of a compound with moments on an open d shell can be several times too narrow."]}, "run_times": {"this_property": ["r²SCAN relaxation in a fixed cell, 6 runs (18 atoms, 160 k-points, spin-polarised): from 27 s (2 steps) to 3.3 min (5 steps) on 16 vCPUs (AMD EPYC), summing to 8.3 min.", "r²SCAN single point with band energies, 3 runs (18 atoms, 160 k-points, bands at 54 k-points, spin-polarised): 21 to 36 s each on 16 vCPUs (AMD EPYC), summing to 89 s.", "Together these used 2.6 vCPU-hours."]}}